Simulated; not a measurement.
{"material": "Na(110) on NiSi₂(111) (fluorite structure)", "family": "metal films on silicides and a germanide", "design": {"metal": "Na(110)", "substrate": "NiSi2(111)"}, "interface": "Na(110) on NiSi₂(111) (fluorite structure)", "metal_structure": "bcc", "model": "A clean film on a clean face, at 0 K. It is strained to a common cell with at least six of its atoms to a layer, and never to a smaller one or a multiple of that, even where the two lattices match, so it usually meets the face at many different sites. The work of adhesion is the work to part them, or twice the metal's surface energy if that is less. The contact angle follows from it by the Young–Dupré equation.", "method": "r²SCAN+rVV10 with PAW at 450 eV, in the DFT code. The learned potential PET-MAD searched for the face's reconstruction and the film's placing, and DFT relaxed the lowest that it found, with the ceramic's lower half held and the film's outer layers rigid. There is no dipole correction. Each material's crystal and surface energy, and an insulator's band edges, were calculated once beforehand, and aren't among this design's timed runs.", "check_against_measurements": {"summary": "No measurement of wetting was found for these crystals, so the values are unchecked. On insulating oxides and halides, the same method's changes were 0.73 J/m² off, against 0.84 for predicting none.", "properties": {}}, "caution": "Some of these results are doubtful; see the notes after them.", "work_of_adhesion_J_per_m2": 0.53, "work_to_part_J_per_m2": 1.47, "work_to_part_before_sides_relax_J_per_m2": 1.57, "work_to_part_by_PET_MAD_J_per_m2": 1.39, "given_back_as_sides_relax_J_per_m2": {"film": 0.04, "ceramic": 0.06}, "contact_angle_degrees": 0, "metal_surface_energy_J_per_m2": 0.26, "ceramic_surface_energy_mean_of_both_faces_J_per_m2": 1.33, "first_layer_above_highest_ceramic_atom_angstrom": 2.15, "first_layer_to_nearest_ceramic_atom": {"Na–Si": {"least_angstrom": 3.03, "mean_angstrom": 3.05, "film_atoms": 10, "film_atoms_near_the_least": 10, "near_means_within_angstrom": 0.35}, "Na–Ni": {"least_angstrom": 2.97, "mean_angstrom": 2.98, "film_atoms": 10, "film_atoms_near_the_least": 10, "near_means_within_angstrom": 0.35}}, "in_the_top_angstrom_of_a_cell_of_the_bare_face": "1 Si and 1 Ni", "area_angstrom2": 125.2, "film_principal_strains": [0.0469, -0.0457], "angle_as_laid_between_film_shortest_in_plane_bond_and_face_shortest_repeat_degrees": 15.3, "k_mesh": [3, 2, 1], "crystals": ["NiSi₂ is indexed in Fm-3m, with a = 5.376 Å, as DFT relaxed it. It started from the Crystallography Open Database's entry 1537763, which PET-MAD relaxed first."], "registry": "Every atom of the first layer ends atop one Ni of the ceramic, within 0.06 Å sideways.", "structure_relaxed_by_PET_MAD": {"cell_angstrom": [[7.603, 6.584, 0.0], [-11.405, 6.584, 0.0], [0.0, 0.0, 30.077]], "elements": ["Si", "Si", "Si", "Si", "Si", "Si", "Si", "Si", "Si", "Si", "Ni", "Ni", "Ni", "Ni", "Ni", "Ni", "Ni", "Ni", "Ni", "Ni", "Si", "Si", "Si", "Si", "Si", "Si", "Si", "Si", "Si", "Si", "Si", "Si", "Si", "Si", "Si", "Si", "Si", "Si", "Si", "Si", "Ni", "Ni", "Ni", "Ni", "Ni", "Ni", "Ni", "Ni", "Ni", "Ni", "Si", "Si", "Si", "Si", "Si", "Si", "Si", "Si", "Si", "Si", "Si", "Si", "Si", "Si", "Si", "Si", "Si", "Si", "Si", "Si", "Ni", "Ni", "Ni", "Ni", "Ni", "Ni", "Ni", "Ni", "Ni", "Ni", "Si", "Si", "Si", "Si", "Si", "Si", "Si", "Si", "Si", "Si", "Na", "Na", "Na", "Na", "Na", "Na", "Na", "Na", "Na", "Na", "Na", "Na", "Na", "Na", "Na", "Na", "Na", "Na", "Na", "Na", "Na", "Na", "Na", "Na", "Na", "Na", "Na", "Na", "Na", "Na", "Na", "Na", "Na", "Na", "Na", "Na", "Na", "Na", "Na", "Na"], "positions_angstrom": [[-3.812, 8.774, 5.5], [-1.911, 12.066, 5.5], [-1.911, 5.482, 5.5], [-0.01, 8.774, 5.5], [-5.712, 5.482, 5.5], [1.891, 5.482, 5.5], [3.792, 8.774, 5.5], [-7.613, 8.774, 5.5], [5.692, 5.482, 5.5], [-0.01, 2.19, 5.5], [-5.709, 7.679, 6.205], [-3.808, 10.971, 6.205], [-3.808, 4.387, 6.205], [-1.907, 7.679, 6.205], [-0.006, 10.971, 6.205], [-0.006, 4.387, 6.205], [1.894, 7.679, 6.205], [-9.51, 7.679, 6.205], [3.795, 4.387, 6.205], [5.696, 7.679, 6.205], [-7.609, 6.582, 6.907], [-5.708, 9.874, 6.907], [1.895, 9.874, 6.907], [-3.808, 6.582, 6.907], [-1.907, 9.874, 6.907], [-1.907, 3.289, 6.907], [-0.006, 6.582, 6.907], [7.597, 6.582, 6.907], [1.895, 3.289, 6.907], [3.796, 6.582, 6.907], [-5.705, 7.68, 8.491], [-3.804, 10.973, 8.491], [-3.804, 4.388, 8.491], [-1.903, 7.68, 8.491], [-0.002, 10.973, 8.491], [-0.002, 4.388, 8.491], [1.898, 7.68, 8.491], [-9.506, 7.68, 8.491], [3.799, 4.388, 8.491], [5.7, 7.68, 8.491], [-7.603, 6.584, 9.264], [-5.702, 9.877, 9.264], [-5.702, 3.292, 9.264], [-3.802, 6.584, 9.264], [-1.901, 9.877, 9.264], [-1.901, 3.292, 9.264], [-0.0, 6.584, 9.264], [0.0, 0.0, 9.264], [1.901, 3.292, 9.264], [3.802, 6.584, 9.264], [-3.803, 8.778, 10.017], [-1.902, 12.07, 10.018], [-1.901, 5.486, 10.017], [-0.001, 8.778, 10.017], [-5.703, 5.485, 10.017], [1.9, 5.486, 10.018], [3.801, 8.778, 10.018], [-7.604, 8.778, 10.018], [5.702, 5.486, 10.018], [-0.0, 2.193, 10.018], [-7.601, 6.577, 11.649], [-5.7, 9.874, 11.649], [1.905, 9.87, 11.648], [-3.798, 6.579, 11.648], [-1.897, 9.869, 11.649], [-1.893, 3.289, 11.649], [0.006, 6.579, 11.648], [7.609, 6.58, 11.651], [1.908, 3.288, 11.649], [3.808, 6.584, 11.649], [-3.801, 8.773, 12.292], [-1.897, 12.061, 12.294], [-1.896, 5.483, 12.292], [0.005, 8.77, 12.293], [-5.7, 5.479, 12.292], [1.909, 5.484, 12.292], [3.808, 8.778, 12.294], [-7.599, 8.772, 12.293], [5.706, 5.486, 12.294], [0.009, 2.19, 12.293], [-5.702, 7.672, 13.134], [-3.804, 10.969, 13.14], [-3.797, 4.39, 13.136], [-1.902, 7.68, 13.138], [0.006, 10.963, 13.138], [0.007, 4.388, 13.134], [1.91, 7.679, 13.138], [-9.496, 7.669, 13.141], [3.807, 4.384, 13.138], [5.71, 7.687, 13.14], [-3.732, 15.375, 15.242], [0.018, 15.335, 15.264], [1.896, 12.049, 15.262], [-7.585, 15.406, 15.265], [-5.715, 12.127, 15.257], [-1.9, 11.989, 15.253], [-11.402, 15.308, 15.259], [-9.481, 12.073, 15.257], [3.756, 15.347, 15.254], [-5.69, 18.661, 15.252], [-3.794, 19.126, 18.534], [-1.143, 16.582, 18.551], [1.649, 13.985, 18.532], [-7.225, 17.866, 18.531], [-4.727, 15.175, 18.624], [-1.838, 12.814, 18.63], [-10.558, 16.67, 18.547], [-8.024, 13.794, 18.546], [-5.122, 11.137, 18.59], [-2.41, 8.645, 18.553], [-3.93, 17.18, 21.601], [-1.268, 14.546, 21.601], [1.393, 11.913, 21.601], [-7.351, 15.863, 21.601], [-4.69, 13.23, 21.601], [-2.029, 10.596, 21.601], [-10.772, 14.546, 21.601], [-8.111, 11.913, 21.601], [2.153, 15.863, 21.601], [-6.591, 19.814, 21.601], [-3.549, 19.156, 24.577], [-0.888, 16.522, 24.577], [1.773, 13.888, 24.577], [-6.971, 17.839, 24.577], [-4.31, 15.205, 24.577], [-1.649, 12.571, 24.577], [-10.392, 16.522, 24.577], [-7.731, 13.888, 24.577], [-5.07, 11.254, 24.577], [-2.409, 8.62, 24.577]]}, "structure_relaxed_by_DFT": {"cell_angstrom": [[7.603, 6.584, 0.0], [-11.405, 6.584, 0.0], [0.0, 0.0, 30.077]], "elements": ["Si", "Si", "Si", "Si", "Si", "Si", "Si", "Si", "Si", "Si", "Ni", "Ni", "Ni", "Ni", "Ni", "Ni", "Ni", "Ni", "Ni", "Ni", "Si", "Si", "Si", "Si", "Si", "Si", "Si", "Si", "Si", "Si", "Si", "Si", "Si", "Si", "Si", "Si", "Si", "Si", "Si", "Si", "Ni", "Ni", "Ni", "Ni", "Ni", "Ni", "Ni", "Ni", "Ni", "Ni", "Si", "Si", "Si", "Si", "Si", "Si", "Si", "Si", "Si", "Si", "Si", "Si", "Si", "Si", "Si", "Si", "Si", "Si", "Si", "Si", "Ni", "Ni", "Ni", "Ni", "Ni", "Ni", "Ni", "Ni", "Ni", "Ni", "Si", "Si", "Si", "Si", "Si", "Si", "Si", "Si", "Si", "Si", "Na", "Na", "Na", "Na", "Na", "Na", "Na", "Na", "Na", "Na", "Na", "Na", "Na", "Na", "Na", "Na", "Na", "Na", "Na", "Na", "Na", "Na", "Na", "Na", "Na", "Na", "Na", "Na", "Na", "Na", "Na", "Na", "Na", "Na", "Na", "Na", "Na", "Na", "Na", "Na"], "positions_angstrom": [[-3.812, 8.774, 5.5], [-1.911, 12.066, 5.5], [-1.911, 5.482, 5.5], [-0.01, 8.774, 5.5], [-5.712, 5.482, 5.5], [1.891, 5.482, 5.5], [3.792, 8.774, 5.5], [-7.613, 8.774, 5.5], [5.692, 5.482, 5.5], [-0.01, 2.19, 5.5], [-5.709, 7.679, 6.205], [-3.808, 10.971, 6.205], [-3.808, 4.387, 6.205], [-1.907, 7.679, 6.205], [-0.006, 10.971, 6.205], [-0.006, 4.387, 6.205], [1.894, 7.679, 6.205], [-9.51, 7.679, 6.205], [3.795, 4.387, 6.205], [5.696, 7.679, 6.205], [-7.609, 6.582, 6.907], [-5.708, 9.874, 6.907], [1.895, 9.874, 6.907], [-3.808, 6.582, 6.907], [-1.907, 9.874, 6.907], [-1.907, 3.289, 6.907], [-0.006, 6.582, 6.907], [7.597, 6.582, 6.907], [1.895, 3.289, 6.907], [3.796, 6.582, 6.907], [-5.705, 7.68, 8.491], [-3.804, 10.973, 8.491], [-3.804, 4.388, 8.491], [-1.903, 7.68, 8.491], [-0.002, 10.973, 8.491], [-0.002, 4.388, 8.491], [1.898, 7.68, 8.491], [-9.506, 7.68, 8.491], [3.799, 4.388, 8.491], [5.7, 7.68, 8.491], [-7.603, 6.584, 9.264], [-5.702, 9.877, 9.264], [-5.702, 3.292, 9.264], [-3.802, 6.584, 9.264], [-1.901, 9.877, 9.264], [-1.901, 3.292, 9.264], [0.0, 6.584, 9.264], [0.0, 0.0, 9.264], [1.901, 3.292, 9.264], [3.802, 6.584, 9.264], [-3.804, 8.777, 10.033], [-1.903, 12.069, 10.034], [-1.903, 5.485, 10.034], [-0.002, 8.777, 10.034], [-5.705, 5.484, 10.034], [1.899, 5.485, 10.034], [3.799, 8.778, 10.034], [-7.606, 8.777, 10.034], [5.7, 5.485, 10.034], [-0.002, 2.193, 10.034], [-7.603, 6.583, 11.645], [-5.702, 9.88, 11.645], [1.902, 9.877, 11.645], [-3.801, 6.585, 11.644], [-1.9, 9.876, 11.645], [-1.897, 3.295, 11.645], [0.003, 6.585, 11.645], [7.606, 6.587, 11.646], [1.905, 3.294, 11.645], [3.804, 6.589, 11.645], [-3.804, 8.78, 12.294], [-1.901, 12.069, 12.294], [-1.9, 5.49, 12.294], [0.001, 8.777, 12.295], [-5.704, 5.486, 12.294], [1.904, 5.49, 12.294], [3.803, 8.785, 12.295], [-7.602, 8.779, 12.294], [5.701, 5.492, 12.294], [0.004, 2.198, 12.294], [-5.706, 7.678, 13.121], [-3.809, 10.976, 13.122], [-3.802, 4.396, 13.122], [-1.906, 7.686, 13.122], [0.001, 10.969, 13.124], [0.002, 4.396, 13.122], [1.906, 7.685, 13.125], [-9.502, 7.678, 13.122], [3.802, 4.388, 13.123], [5.704, 7.692, 13.123], [-3.746, 15.382, 15.264], [0.013, 15.342, 15.277], [1.889, 12.053, 15.283], [-7.587, 15.418, 15.285], [-5.726, 12.133, 15.266], [-1.91, 12.011, 15.261], [-11.41, 15.31, 15.28], [-9.479, 12.076, 15.278], [3.747, 15.365, 15.268], [-5.697, 18.672, 15.269], [-3.795, 19.163, 18.498], [-1.158, 16.575, 18.509], [1.637, 13.987, 18.488], [-7.217, 17.856, 18.489], [-4.658, 15.205, 18.582], [-1.829, 12.741, 18.603], [-10.567, 16.641, 18.515], [-8.0, 13.825, 18.507], [-5.191, 11.196, 18.563], [-2.474, 8.647, 18.529], [-3.926, 17.179, 21.571], [-1.265, 14.545, 21.571], [1.396, 11.912, 21.571], [-7.348, 15.862, 21.571], [-4.687, 13.228, 21.571], [-2.026, 10.595, 21.571], [-10.769, 14.545, 21.571], [-8.108, 11.912, 21.571], [2.156, 15.862, 21.571], [-6.588, 19.813, 21.571], [-3.546, 19.154, 24.547], [-0.885, 16.521, 24.547], [1.776, 13.887, 24.547], [-6.968, 17.838, 24.547], [-4.307, 15.204, 24.547], [-1.646, 12.57, 24.547], [-10.389, 16.521, 24.547], [-7.728, 13.887, 24.547], [-5.067, 11.253, 24.547], [-2.406, 8.619, 24.547]]}, "work_of_adhesion_is_capped": "The calculated work to part is larger than the metal's own work of cohesion, so the work of adhesion is the latter. The work to part is the interface's, and a margin of under about 0.1 J/m² doesn't settle which would break first.", "notes_on_the_results": {"warnings": ["The first layer's atoms have moved sideways against one another by 1.3 Å in rms, so that layer has turned or rearranged under the rest of the film, and the results are for that structure. In PET-MAD this placing takes 1.39 J/m² to part, against a median of 1.39 for all 16."]}, "run_times": ["search of a film's placings with PET-MAD (130 atoms): 229 s on 16 vCPUs (AMD EPYC).", "r²SCAN+rVV10 relaxation of a slab, 5 runs (40 to 130 atoms): 16 to 184 s each on 16 vCPUs (AMD EPYC)."]}